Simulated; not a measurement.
{"film": "amorphous InGaZnO₄ (cooled at 3 K/ps)", "defect": "an oxygen vacancy", "method": "Plane-wave PAW DFT in VASP 6.6.1, with the potentials In_d, Ga_d_GW, Zn, O and H, at 450 eV, in a periodic amorphous cell of about 72 metal atoms, made self-consistent at the one k-point (¼, ¼, ¼). Each run begins with a rough one in PBEsol, which in a charged cell gives a BRMIX warning, as it starts from neutral atoms. Every run is a single point at a structure that r²SCAN relaxed in our DFT code, in a cell that a learned potential had quenched. A defect's structure is a minimum from a search about one site. It needn't be the lowest there, nor its charge the stable one. The cell has one defect for about 100 O, and a uniform background cancels any charge. Its O are matched to the perfect film's by the least movement, which also names any vacant site, and a distance from the defect is from the nearest of that site and its H. r²SCAN and LAK are meta-GGAs, and HSE06 is a screened hybrid. A shift is a core electron's binding energy, as XPS sees it, less its element's mean in the perfect cell. An initial-state shift has no hole, and is that of the depth of r²SCAN's 1s level, for the metals too. A shift with the hole comes from the cost in total energy of taking an electron from one atom's O 1s, In 3d, Ga 2p or Zn 2p shell and out of the cell, while the valence electrons relax, without spin, and the atoms and the other core electrons are held. That cost less the 1s level's depth is set against its mean over eight O, or two atoms of that metal, drawn at random from the perfect cell, and the difference is added to the initial-state shift. A defect's cell is aligned with the perfect one on the levels of the half of the atoms that lie furthest from the defect. The atoms described are any hydroxyl's O, the nearest metal to any H on metal and, where electrons are trapped, the nearby metal or pair of metals whose spheres gain most s electrons in r²SCAN. Beside an H, those must also match the metals that hold the electrons in our DFT code. If that leaves no O or no metal, the most changed one is added, which is that within 4 Å whose 1s level the defect moves most, up or down. In, Ga and Zn count as bonded to O within 2.65, 2.35 and 2.5 Å, and to H within 2.45, 2.2 and 2.25, and H to O within 1.3.", "film's_making": "The film is modelled by 8 cubic, periodic and stoichiometric cells of 168 atoms, with no surface and no hydrogen of their own. A learned potential cooled each from a melt, at 3 K/ps from 1,900 to 700 K, at no pressure. r²SCAN relaxed the cells to zero pressure, though a cube keeps a shear stress of about 1 GPa, and aged them: it put a vacancy (neutral, and +2) or a proton at each O, or a hydride beside each metal atom, relaxed, undid that and relaxed again, and kept any form that was over 0.04 eV lower with no O–O or metal–metal bond. A wider search can still find lower ones. A sputtered or ALD film isn't made so, and its structure may differ.", "known_errors": "An initial-state shift can have the wrong sign beside a defect: in our first 450 or so defects, r²SCAN's hole added 0.4 to 1.0 eV at a hydroxyl, and took 0.3 to 1.0 eV from a metal with trapped electrons, 0.2 ± 0.1 from a hydride's metal and 0.1 ± 0.2 from an O beside a vacancy. Beside a charged defect that was alone, with no free carriers, the shifts would be roughly 0.2 eV higher for each positive charge and lower for each negative one, which can be 100% of them, and that isn't added. The few drawn atoms leave the zero of the shifts with a hole unsure by about 0.04 eV, or 8% of a shift of 0.5 eV. In five defects' cells, a cutoff of 600 eV or four k-points moved r²SCAN's shifts by at most 0.01 eV, or 2% of their mean size. Between gases, such shifts were within about 5% of those of PySCF with all electrons, though each metal had only two or three gases. No larger cell was tried, and no second code has repeated a film.", "lab_check": "Against hydroxyls' measured O 1s shifts in eight crystalline hydroxides and oxyhydroxides, r²SCAN's were 14% (0.16 eV) off on average, mostly too small, which passes our bar of 25%. LAK's and HSE06's were 12% off. In amorphous InGaZnO₄, ZnGa₂O₄ and ZnAl₂O₄, seven separations of O 1s from a metal's line, less the same in that metal's own oxide, were 92% (0.23 eV) off in r²SCAN, which misses that bar, though the sources themselves scatter by 0.1 to 0.3 eV. The shifts of metal–metal bonds in GaSe and InSe had the right sign and were 33% too small, but are too few for a test. No shift at a vacancy or a hydride was checked.", "series": "XPS shifts: oxygen vacancies in amorphous InGaZnO₄ (cooled at 3 K/ps)", "cell": {"name": "cell 5, site 91", "atoms_with_no_defect": "In24 Ga24 Zn24 O96", "side_Å": 12.88, "film's_density_g/cm³": 5.88}, "charge": "0", "metals_about_the_vacant_site_in_the_perfect_film": "InGaZn", "atoms_within_4_Å_of_the_defect_or_described_below,_by_their_numbers_in_this_cell,_xyz_in_Å": "the vacant site: 0.00 0.00 0.00; In 12: 0.59 1.21 -0.98; O 141: -1.56 0.57 -0.77; Zn 49: 0.65 1.01 1.59; Ga 33: -1.89 -0.97 0.23; O 159: -0.88 -2.43 0.67; Zn 57: 0.87 -1.73 2.01; O 145: -0.84 2.31 1.45; O 123: -0.02 -0.23 2.97; O 105: 2.10 0.10 -2.17; O 147: 0.33 -2.07 -2.26; Ga 42: 2.07 -1.66 -1.61; Zn 53: -2.62 1.71 0.94; O 166: -2.83 -0.25 1.68; O 82: 1.78 -2.84 -0.20; O 104: 0.11 2.32 -2.72; Zn 59: -2.85 0.02 -2.26; O 139: 2.37 1.83 2.15; O 125: -3.32 -1.39 -0.95; O 138: 2.57 2.58 -0.82; O 84: 3.88 -0.22 -0.10; In 11: -0.07 -3.77 -1.03; Ga 37: -0.38 -1.24 -3.70", "about_this_form": ["In r²SCAN this form's highest filled level lies over the conduction edge or within 0.3 eV of it, so in a larger cell the band may take its electrons."], "atoms": [{"line": "O 1s of atom 145", "is": "the most changed O within 4 Å", "neighbours_(and_how_many_O_each_metal_has)": "Ga at 1.81 Å (4 O), Zn at 1.94 Å (5 O), Zn at 1.99 Å (3 O)", "from_the_defect_Å": 2.85, "in_the_perfect_film": "Ga at 1.84 Å (4 O), Zn at 2.02 Å (4 O), In at 2.18 Å (5 O), Zn at 2.20 Å (5 O)", "moved_from_there_Å": 0.37, "initial-state_shift_in_r²SCAN_eV": -0.33, "of_which_the_change_from_the_perfect_film_eV": -0.62, "shift_with_the_hole_eV": {"r²SCAN": -0.54, "LAK": -0.58, "HSE06": -0.65}}, {"line": "In 3d of atom 12", "is": "a metal with a share of the trapped electrons", "neighbours": "O at 2.12, 2.23, 2.25 and 2.41 Å; nearest metal Zn at 2.58 Å", "from_the_defect_Å": 1.67, "in_the_perfect_film": "O at 2.05, 2.12, 2.18, 2.18 and 2.35 Å; nearest metal Zn at 2.90 Å", "moved_from_there_Å": 0.97, "s_electrons_gained_in_r²SCAN": 0.17, "initial-state_shift_in_r²SCAN_eV": 0.08, "of_which_the_change_from_the_perfect_film_eV": -0.35, "shift_with_the_hole_eV": {"r²SCAN": -0.66, "LAK": -0.69, "HSE06": -0.79}}, {"line": "Zn 2p of atom 49", "is": "a metal with a share of the trapped electrons", "neighbours": "O at 1.97, 1.98 and 1.99 Å; nearest metal In at 2.58 Å", "from_the_defect_Å": 1.99, "in_the_perfect_film": "O at 1.92, 1.93, 2.02 and 2.06 Å; nearest metal Zn at 2.85 Å", "moved_from_there_Å": 0.17, "s_electrons_gained_in_r²SCAN": 0.06, "initial-state_shift_in_r²SCAN_eV": 0.55, "of_which_the_change_from_the_perfect_film_eV": 0.26, "shift_with_the_hole_eV": {"r²SCAN": -0.32, "LAK": -0.4, "HSE06": -0.41}}], "other_atoms_within_4_Å": {"columns": "the atom (and its neighbours), its distance from the defect in Å, its initial-state shift in r²SCAN, and the change in that from the perfect film, in eV", "rows": ["O 141 (InGaZn2, was InZn3) 1.83 -0.24 -0.04", "Ga 33 (4 O) 2.14 0.22 0.02", "O 159 (InGa2Zn) 2.66 0.65 0.36", "Zn 57 (4 O, was 5 O) 2.79 0.34 0.16", "O 123 (InZn3) 2.98 0.21 -0.02", "O 105 (InGaZn, was Ga2Zn) 3.03 -0.16 0.24", "O 147 (InGa2) 3.08 0.31 0.06", "Ga 42 (4 O) 3.10 0.29 0.02", "Zn 53 (5 O) 3.27 -0.01 0.09", "O 166 (In2GaZn) 3.30 0.20 -0.18", "O 82 (In2Ga, was In2GaZn) 3.36 -0.14 -0.07", "O 104 (InGaZn) 3.58 -0.04 -0.32", "Zn 59 (4 O) 3.64 0.25 0.09", "O 139 (InGaZn) 3.68 -0.04 -0.07", "O 125 (InGaZn2) 3.72 0.22 -0.11", "O 138 (In2GaZn) 3.73 0.35 -0.03", "O 84 (InGa2) 3.89 0.34 0.08", "In 11 (6 O) 3.91 0.05 -0.03", "Ga 37 (4 O) 3.92 -0.05 -0.02"]}, "initial-state_shifts_in_r²SCAN_of_the_cell's_95_O": {"mean_change_from_the_perfect_film_of_the_13_within_4_Å_eV": -0.06, "greatest_eV": {"here": 0.83, "at_the_same_sites_in_the_perfect_film": 0.79}, "number_over_+0.8_eV": {"here": 1, "at_the_same_sites_in_the_perfect_film": 0}}, "mean_seconds_for_one_hole_on_16_vCPUs,_with_the_last_two_starting_from_r²SCAN's_orbitals": {"the start in PBEsol": 303, "r²SCAN": 554, "LAK": 619, "HSE06": 3404}, "run_times": ["r²SCAN ground state, with core levels and field gradients, in VASP, 2 runs (167 to 168 atoms): 746 to 863 s each on 16 vCPUs (AMD EPYC, Intel Xeon).", "single points with a core hole in r²SCAN, then LAK, then HSE06, in VASP, 3 runs (167 atoms): 4,077 to 5,546 s each on 16 vCPUs (AMD EPYC).", "LAK ground state, with core levels and field gradients, in VASP (167 atoms): 682 s on 16 vCPUs (Intel Xeon).", "HSE06 ground state, with core levels and field gradients, in VASP (167 atoms): 4,020 s on 16 vCPUs (AMD EPYC)."]}